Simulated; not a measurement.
{"formula": "ErMnSi", "space_group": "Pnma", "property": "relaxed structure and formation energy", "method": {"name": "r²SCAN", "program": "our DFT code", "known_error": "On magnetic metals in our tests, it missed measured formation enthalpies by 0.08 eV per atom and volumes by 2% on average. Its competing phases and elements may have used one too. Put on one zero, their energies agreed within 0.13 meV per atom in nine of ten, but about one magnetic run in fifty ended in another state."}, "notes": ["A learned potential took the relaxation's first steps, and DFT finished it. No distortion of lower symmetry was looked for, except any that an order of spins or orbitals brings, so the crystal may be unstable against one.", "The hull is built from a list of measured and predicted phases of these elements, in the same method. Most of those were relaxed by a learned potential and then loosely by DFT, which in a few left the potential's cell as it was.", "The states at the Fermi level are averaged over about 0.1 eV.", "Er is calculated as trivalent, with its 4f electrons held in the core, so their moment and levels are left out. Its PAW file is pslibrary's, regenerated with an added f projector that was set by agreement with VASP.", "Holding 4f in the core leaves false steps in formation energy from one lanthanide to the next. The energy above the hull mostly cancels these steps. A frozen 4f shell overstates the lanthanides' contraction. In our r²SCAN tests against measured cells, insulators' volumes were typically 2% too large with Pr or Nd and 1 to 2% too small with Dy to Tm, against 0.5% too large with Y, La or Lu.", "A non-collinear magnetic order, of which none was calculated, may be lower.", "r²SCAN can give a metal moments that are too large, or that the real one lacks, and can choose the wrong order.", "r²SCAN's large moments on Mn made several metals' volumes over 5% too large in our tests."], "caution": "Some of these results are doubtful; see the notes after them.", "values": {"formation_energy_eV_per_atom": -0.676, "energy_above_hull_meV_per_atom": 0, "band_gap_eV": 0.0, "states_at_fermi_level_per_eV_per_atom": 0.76, "unenhanced_sommerfeld_coefficient_mJ_per_K2_per_mol_of_atoms": 1.8, "density_g_per_cm3": 7.49, "volume_Å3_per_atom": 18.51, "magnetic_order_without_4f_moments": "antiferromagnetic", "kind_of_order_is_decided_in_this_method": true, "net_moment_without_4f_moments_μB_per_formula_unit": 0.0, "dimensions_of_bonding": 3, "is_polar": false, "nearest_neighbours_Å": {"Mn–Si": 2.53, "Er–Si": 2.94}, "neighbours": {"Er": "5 Si (4 at 2.94 and 1 at 2.96 Å), 6 Mn (2 at 3.07, 1 at 3.12 and 3 at 3.23 Å) and 4 Er (2 at 3.56 and 2 at 3.60 Å)", "Mn": "4 Si (2 at 2.53, 1 at 2.57 and 1 at 2.70 Å), 2 Mn at 3.03 Å and 6 Er (2 at 3.07, 1 at 3.12 and 3 at 3.23 Å)", "Si": "4 Mn (2 at 2.53, 1 at 2.57 and 1 at 2.70 Å) and 5 Er (4 at 2.94 and 1 at 2.96 Å)"}, "lowest_mixture_of_other_formulas": [{"formula": "Er3Mn2Si3", "space_group": "Cmcm", "share_of_atoms": 0.889, "formation_energy_eV_per_atom": -0.751, "structure_is_by_analogy": true}, {"formula": "Mn", "share_of_atoms": 0.111}], "energy_above_that_mixture_meV_per_atom": -8}, "structure": {"cell": {"a": 6.892, "b": 4.083, "c": 7.892}, "sites": [["Er", "4c", 0.0188, 0.25, 0.184], ["Mn", "4c", 0.1454, 0.25, 0.563], ["Si", "4c", 0.2777, 0.25, 0.8848]], "relaxed_in": "r²SCAN", "before_relaxation": {"source": "a calculated one from the Materials Project", "space_group": "Pnma", "cell": {"a": 6.9, "b": 4.06, "c": 7.575}, "sites": [["Er", "4c", 0.0121, 0.25, 0.186], ["Mn", "4c", 0.1394, 0.25, 0.559], ["Si", "4c", 0.2864, 0.25, 0.8886]]}}, "notes_on_the_results": {"notes": ["The formation energy is relative to hcp Er (taken without spin, though weak 5d moments would lower it by about 20 meV per atom), antiferromagnetic δ-Mn (lower in r²SCAN than its usual form) and diamond Si.", "Learned potentials relaxed some other structures of this formula and put them higher, and DFT didn't calculate them, so one may still be lower. The nearest is in space group P4/nmm, and is estimated to lie about 40 meV per atom higher.", "The relaxed crystal is itself among the listed phases, one from the Materials Project, and the Materials Project or the COD lists a sample in its space group."]}, "run_times": {"relaxation_and_ground_state": ["The learned potential PET-OMat, first guess at the structure, which DFT may not use (12 atoms): 7 s on 4 vCPUs (AMD EPYC).", "Our DFT code, r²SCAN single point, 9 runs (12 atoms, spin-polarised): from 12 s (54 k-points) to 1.7 min (360 k-points) on 4 vCPUs, summing to 7.7 min.", "Our DFT code, r²SCAN single point, 8 runs (spin-polarised, light settings): from 11 s (24 atoms, 96 k-points) to 37 s (24 atoms, 112 k-points) on 16 vCPUs, summing to 2.7 min.", "Our DFT code, r²SCAN relaxation, 3 runs (12 atoms, spin-polarised): from 19 s (168 k-points, 4 steps) to 34 s (168 k-points, 6 steps) on 16 vCPUs, summing to 86 s.", "Our DFT code, r²SCAN relaxation (12 atoms, 168 k-points, spin-polarised, 6 steps): 5 s on one H100 GPU.", "Our DFT code, r²SCAN single point with band energies (12 atoms, 400 k-points, bands at 184 k-points, spin-polarised): 34 s on 16 vCPUs (AMD EPYC).", "Together these used 1.8 vCPU-hours and 5 s of an H100."]}}